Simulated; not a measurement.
{"formula": "LaIBrF", "space_group": "R3m", "property": "refractive index and optical absorption", "method": {"name": "r²SCAN+rVV10 by independent particles, moved to HSE06's gap, without excitons, local fields, phonons or spin–orbit coupling", "program": "dft", "known_error": "In our tests on 54 crystals with direct gaps over 1.2 eV, it missed the refractive index measured below the gap by 3% on average, while Abbe numbers were about a quarter too high, and absorption near the edge was often only half the measured."}, "notes": ["Local fields would lower the index and the absorption most for light polarised perpendicular to its layers. In our tests on four layered semiconductors, that index less the one within the layers was 0.2 to 0.6 too high, so a large birefringence may be half the real one, and a small one many times too small or of the wrong sign. If p, d or f levels of I form a band edge, spin–orbit coupling mixes them, which can brighten a weak or forbidden transition, though not one that parity forbids, and can shrink the spread between polarisations. r²SCAN+rVV10 misplaces the f levels of La, so the transitions from or to them are unreliable.", "The onsets share the error of HSE06's gap. In our tests on 150 semiconductors to which it gave 1 to 4 eV, HSE06 missed the measured gap by 0.3 eV on average, and was up to about 1 eV too narrow in ionic ones.", "The remaining notes are on the crystal's structure and ground state.", "The gap of a halide in r²SCAN+rVV10 is typically 25 to 35% too narrow, by our tests.", "With spin–orbit coupling a gap in r²SCAN+rVV10 is usually too narrow, so it needn't be nearer the real one than the gap without."], "caution": "Some of these results are doubtful; see the notes after them.", "values": {"refractive_index_at_long_wavelengths": 1.99, "electronic_permittivity": 3.96, "refractive_index_at_589_nm": 2.05, "refractive_index_at_589_nm_by_polarisation": {"across c": 2.04, "along c": 2.06}, "birefringence_at_long_wavelengths": 0.023, "birefringence_at_589_nm": 0.025, "abbe_number": 23, "onset_of_direct_absorption_at_1_per_μm_eV": 4.05, "onset_above_band_gap_eV": 0.05, "onset_of_direct_absorption_at_10_per_μm_eV": 4.46, "direct_absorption_at_589_nm_per_μm": 0, "efficiency_of_an_ideal_solar_cell_0.5_μm_thick_by_direct_absorption_percent": 0.0}, "structure": {"cell": {"a": 4.243, "c": 22.305}, "sites": [["La", "3a", 0, 0, 0], ["I", "3a", 0, 0, 0.4342], ["Br", "3a", 0, 0, 0.2466], ["F", "3a", 0, 0, 0.6663]], "relaxed_in": "r²SCAN+rVV10", "starting_structure": "a calculated one from the Alexandria database"}, "ground_state": {"method": "r²SCAN+rVV10", "program": "dft", "energy_above_hull_meV_per_atom": 3, "magnetic_order": "none"}, "notes_on_the_results": {"notes": ["Every transition is moved up by 0.77 eV, which makes the least direct gap 4.04 eV, as in HSE06. The band gap in HSE06 is 4.00 eV, and without phonons nothing is absorbed between the two.", "The transition across r²SCAN+rVV10's least direct gap, at Γ, is weak: its Kane energy 2|p|²/m is 0.63 eV, as a mean over polarisations (0.95 across c and 0.00 along c). That is summed over the 2 transitions within about 0.03 eV of the lowest. The first transition at that point whose mean Kane energy is 1 eV or more lies 0.36 eV higher.", "Some polarisation reaches 1 per μm at 4.04 eV, and at 4.36 eV all of them do, a spread of 0.32 eV. By axis, it is first reached at 4.04 eV across c and 4.36 eV along c.", "Up to 11 eV, the mean ε₂, smoothed by 0.1 eV, has peaks of 2.2 at 5.1 eV, 7.8 at 7.3 eV, 3.9 at 9.0 eV and 4.4 at 10.5 eV.", "Spin–orbit coupling, which is left out, narrows the least direct gap by 0.35 eV, and may move the onsets by as much."]}, "run_times": {"this_property": ["HSE06 single point with band energies (4 atoms, 49 k-points, bands at 4 k-points): 14 s on 16 vCPUs (Intel Xeon).", "r²SCAN+rVV10 single point with independent-particle optics (4 atoms, 196 k-points, 55 bands, k·p interpolation between the k-points): 53 s on 4 vCPUs (Intel Xeon).", "r²SCAN+rVV10 single point with independent-particle optics (4 atoms, 196 k-points, 1 k-point for the optics, 22 empty bands): 33 s on 4 vCPUs (Intel Xeon).", "Together these used 9.5 vCPU-minutes."]}}